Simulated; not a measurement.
{"formula": "BaSb2F12", "space_group": "P-1", "property": "point defect", "of": {"defect": "Ge on Sb's site"}, "method": {"name": "HSE06 supercell at one k-point, with the atoms held where r²SCAN+rVV10 left them after a search in PBEsol, and corrected for its size", "program": "VASP 6.6.1, with our DFT code for the band gap and the permittivities, and pydefect 0.10.1 for the correction", "known_error": "Only two deep acceptors' levels were checked, which were 0.06 and 0.13 eV deeper than measured; it binds localised holes less deeply than our study in r²SCAN, by up to 2 eV in the widest gaps."}, "notes": ["Charges from +1 to −1 were calculated, in a supercell of 60 atoms whose images lie 9.8 Å apart. There, at one mean-value k-point, away from Γ, VASP relaxed nine defect structures with PBEsol, and then, with r²SCAN+rVV10, the best at each charge that the defect held. A relaxation stops, often at its first step in the second functional, once it is predicted to gain under 4 meV more in the first or 8 meV in the second, and that gain is counted. One that runs out of steps may have up to 50 meV left. The size correction (after Kumagai and Oba) uses a static permittivity of 5.1 to 6.2 by axis.", "No charge more negative than −1 was calculated, so any level at which this Ge takes electrons into its own s shell is missing. Only the nearest neighbours are listed, so longer bonds may be left out.", "The remaining notes are on the crystal's structure and ground state.", "The gap of a halide in r²SCAN+rVV10 is typically 25 to 35% too narrow, by our tests."], "caution": "Some of these results are doubtful; see the notes after them.", "structure": {"cell": {"a": 4.916, "b": 4.924, "c": 8.864, "alpha": 101.96, "beta": 91.98, "gamma": 96.94}, "sites": [["Ba", "1a", 0, 0, 0], ["Sb", "2i", 0.4023, 0.3105, 0.7181], ["F", "2i", 0.1253, 0.4637, 0.8501], ["F", "2i", 0.1724, 0.9657, 0.7027], ["F", "2i", 0.2405, 0.4017, 0.547], ["F", "2i", 0.3116, 0.8524, 0.3812], ["F", "2i", 0.3781, 0.336, 0.2176], ["F", "2i", 0.4593, 0.7797, 0.092]], "relaxed_in": "r²SCAN+rVV10", "starting_structure": "a calculated one from the Materials Project"}, "values": {"host_band_gap_eV": 7.38, "stable_charges": [0, -1], "further_charges_may_be_stable": true, "transition_levels": [{"charges": "0/-1", "above_valence_band_eV": 2.43, "below_conduction_band_eV": 4.96}]}, "ground_state": {"method": "r²SCAN+rVV10", "program": "our DFT code", "energy_above_hull_meV_per_atom": 0, "magnetic_order": "none"}, "notes_on_the_results": {"notes": ["VASP then ran HSE06 on two of the defect's structures and on the perfect cell, with the atoms held. Those are the states that were stable in r²SCAN or might become so, and the hybrid hasn't tested any other charge. The valence-band top is the perfect cell's highest level, moved by r²SCAN's step from its k-point to the true top, and the gap of 7.4 eV is HSE06's by our DFT code. These values leave out spin–orbit coupling, which hardly changes the ground state's gap.", "As the Fermi level rises through the gap, the defect's charge goes from 0 to −1. (0/−1) lies 2.43 eV above the valence-band top and 4.96 eV below the conduction-band bottom. No positive state was found to be stable in the gap (but no starting structure put a second hole into the first one's distortion).", "Counting from the valence-band top, the study from r²SCAN+rVV10's energies, in the same gap, has (0/−1) at 3.99 eV. That study's energy at a charge of 0 isn't plain r²SCAN's, whose self-interaction tends to spread a carrier. The trapped hole's energy is taken from its orbital, as calculated in the same structure without that carrier.", "At a charge of −1, it has 6 F at 1.74 to 1.91 Å, where Sb had 6 F at 1.85 to 1.95 Å. At a charge of 0, with one unpaired electron and 96% of the atoms' spin on two F, it has 6 F at 1.78 to 1.85 Å, where Sb had 6 F at 1.85 to 1.95 Å, and lies 0.3 Å off the site.", "At a charge of 0, HSE06 leaves a force of 0.9 eV/Å, net of any in the perfect cell, on an atom, so that state might gain up to some tenths of an eV by relaxing. With self-interaction taken out, the study in r²SCAN traps a hole 3.99 eV from the valence-band top, at a charge of 0. Methods can differ by half an eV or more on such a carrier, even on one structure.", "HSE06 often makes so wide a gap too narrow, by a few tenths of an eV or, in the widest, by over 2 eV, so levels may lie further from one edge or both than is given, and one just inside the true gap may be missed.", "The remaining notes are on the crystal's structure and ground state.", "The crystal's relaxation began in space group P1 with 15 atoms in the primitive cell, and ended within 0.03 Å of the higher symmetry of space group P-1."]}, "run_times": {"this_property": ["Our DFT code, r²SCAN single point (15 atoms, 48 k-points): 14 s on 4 vCPUs (AMD EPYC).", "Our DFT code, r²SCAN single point (15 atoms, 192 k-points): 14 s on 16 vCPUs (AMD EPYC).", "Our DFT code, r²SCAN single point with band energies, 2 runs (15 atoms): 9 s (96 k-points, bands at 4 k-points) and 17 s (48 k-points, bands at 184 k-points) on 16 vCPUs (AMD EPYC).", "Our DFT code, r²SCAN single point with band energies (15 atoms, 48 k-points, bands at 37 k-points): 22 s on 4 vCPUs (AMD EPYC).", "Our DFT code, HSE06 single point with band energies (15 atoms, 24 k-points, bands at 3 k-points): 69 s on 16 vCPUs (AMD EPYC).", "Our DFT code, r²SCAN DFPT Γ-point phonons, permittivity and Born charges with their ground state (15 atoms, 48 k-points, further k-points of its own for the field's response): 32 s on 16 vCPUs (AMD EPYC).", "pydefect, finite-size charge corrections, 20 runs: 2 to 3 s each on 4 vCPUs (AMD EPYC), summing to 58 s.", "Its runs, timed or not, include those on the perfect crystal, and the semilocal search for the defect's structures."]}}